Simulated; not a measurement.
{"formula": "Ba2MgHfS5", "space_group": "Cmc2_1", "property": "spin–orbit splittings at the band edges", "method": {"name": "r²SCAN with spin–orbit coupling", "program": "dft", "known_error": "In our tests on 11 semiconductors with no atom heavier than tellurium, r²SCAN's split-off energies were typically 5% under the measured ones (in Carrier and Wei, arXiv:cond-mat/0403409), while its gaps are usually too narrow, and its spin splittings have had only one test against measurement (Sakano et al., arXiv:1205.3005)."}, "notes": ["The bands, and so the gap, were made self-consistent with spin–orbit coupling, with no atom moved.", "Coordinates of k are in the reciprocal axes of the conventional cell.", "The remaining notes are on the crystal's structure and ground state.", "The gap in r²SCAN+rVV10 is typically 20 to 30% too narrow, by our tests."], "caution": "Some of these results are doubtful; see the notes after them.", "structure": {"cell": {"a": 3.996, "b": 17.667, "c": 12.826}, "sites": [["Ba", "4a", 0, 0.1072, 0], ["Ba", "4a", 0, 0.1305, 0.3771], ["Mg", "4a", 0, 0.4444, 0.2342], ["Hf", "4a", 0, 0.2119, 0.6662], ["S", "4a", 0, 0.0661, 0.6308], ["S", "4a", 0, 0.2826, 0.0362], ["S", "4a", 0, 0.3067, 0.2998], ["S", "4a", 0, 0.3502, 0.6836], ["S", "4a", 0, 0.5017, 0.4003]], "relaxed_in": "r²SCAN+rVV10", "starting_structure": "a calculated one from the Alexandria database"}, "values": {"r²SCAN_gap_without_the_coupling_eV": 1.57, "r²SCAN_gap_with_the_coupling_eV": 1.55, "valence_top_at": "Γ", "conduction_bottom_at": "zone-boundary point k = (0, 1, 0)", "valence_spin_splitting_meV": 0, "valence_spin_splitting_coefficient_α_eV_Å": 0.07, "conduction_spin_splitting_meV": 0, "conduction_spin_splitting_coefficient_α_eV_Å": "under 0.05"}, "ground_state": {"method": "r²SCAN+rVV10", "program": "dft", "energy_above_hull_meV_per_atom": 55, "magnetic_order": "none"}, "notes_on_the_results": {"notes": ["Without the coupling, the valence edge at Γ has three levels within 99 meV. With it, the second pair of levels there lies 90 meV lower than the first, and the third 167 meV lower. The closest fit to one threefold level has a split-off energy of 100 meV. That doesn't count as a value, since without the coupling another level lies only 173 meV beyond them, and may be among those pairs.", "Without the coupling, the conduction edge isn't a threefold level that lies clear of the other bands, so it gets no split-off energy.", "Spins at the valence edge: the band's two branches lie within 1 meV of each other. Near Γ they part by 2αk, with a linear coefficient α of 0.07 eV Å across [0 0 1] and next to nothing along it. The spins turn the opposite way to k as k goes round the point, in Dresselhaus's pattern. Their component along any one axis makes up at most 59% of their squared length, with each direction of k weighted by its splitting squared. But the spin–orbit field that splits the branches keeps less to one axis than the spins do, since they follow it more fully along some axes than along others. The field's share, which is the largest α² over the sum of α² along α's three principal axes, is 53%, and counts as the overall share. Rashba's pattern makes up 1% of the spins' squared length, with the same weights.", "Spins at the conduction edge: the band's two branches lie within 1 meV of each other. Near the zone-boundary point k = (0, 1, 0) they have no splitting that is linear in k, or one with a coefficient under 0.05 eV Å. The fit gives about 0.032, which is too small to be resolved here."]}, "run_times": {"this_property": ["r²SCAN single point (18 atoms, 24 k-points): 26 s on 4 vCPUs (AMD EPYC).", "r²SCAN single point (18 atoms, 120 k-points): 16 s on 16 vCPUs (AMD EPYC).", "r²SCAN single point with band energies (18 atoms, 24 k-points, bands at 48 k-points): 22 s on 16 vCPUs (AMD EPYC).", "r²SCAN single point with band energies (18 atoms, 24 k-points, bands at 8 k-points): 30 s on 4 vCPUs (AMD EPYC).", "r²SCAN+SOC single point with band energies (18 atoms, 24 k-points, with a search for the band edges over many further k-points): 2.2 min on 16 vCPUs (AMD EPYC).", "Together these used 49 vCPU-minutes."]}}